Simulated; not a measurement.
{"formula": "Ba5Bi3O11", "space_group": "Amm2", "property": "electric field gradients and quadrupole couplings", "method": {"name": "r²SCAN", "program": "dft", "known_error": "In our tests on 74 crystals, none a known magnet or with a U, 83 quadrupole couplings lay typically 10% from the measured ones, but small ones can be far off, and in four salts with nearly degenerate d orbitals Fe's Mössbauer splittings were mostly 1.6 to 3 times too large."}, "notes": ["The gradients are for atoms at rest. Vzz is the tensor's principal value of largest size. A coupling is the size of eQVzz/h, for the isotope's tabulated quadrupole moment Q (Stone, IAEA, INDC(NDS)-0833, 2021, and for Bi arXiv:2503.19488). A site's number counts its element's sites in the structure's order. The gradients are calculated with harder PAW data than usual, which can change the gradients at elements other than Bi by about a tenth.", "Spin–orbit coupling is left out, which can move the gradients at and beside Bi. In our tests it moved some heavy elements' by next to nothing, and Bi's in Bi₂Se₃ by over half.", "The gradients are those of the magnetic state, whose order, uneven filling of the orbitals or slight distortion can give a site a gradient or an asymmetry that the structure's symmetry forbids. Where it makes a site's atoms differ, the largest is given. An NQR line leaves out the hyperfine field of that order, which would split it.", "The remaining notes are on the crystal's structure and ground state.", "Without a U, r²SCAN can turn an insulating oxide or halide with moments into a metal.", "r²SCAN can give a metal moments that are too large, or that the real one lacks, and can choose the wrong order."], "caution": "The crystal's structure or ground state is in some doubt; see the notes after the results.", "values": {"sites": {"Ba1": {"Vzz_1e21_V_per_m2": -17.4, "asymmetry": 0.05, "isotope": "137Ba", "quadrupole_coupling_size_MHz": 99.3, "highest_NQR_line_MHz": 49.6}, "Ba2": {"Vzz_1e21_V_per_m2": -9.97, "asymmetry": 0.52, "isotope": "137Ba", "quadrupole_coupling_size_MHz": 56.9, "highest_NQR_line_MHz": 29.7}, "Bi1": {"Vzz_1e21_V_per_m2": 25.1, "asymmetry": 0.61, "Vzz_axis": "along a (towards a neighbouring O)", "isotope": "209Bi", "quadrupole_coupling_size_MHz": 256, "highest_NQR_line_MHz": 41.3}, "Bi2": {"Vzz_1e21_V_per_m2": -13.7, "asymmetry": 0.05, "Vzz_axis": "along a (towards a neighbouring O)", "isotope": "209Bi", "quadrupole_coupling_size_MHz": 140, "highest_NQR_line_MHz": 23.3}, "Bi3": {"Vzz_1e21_V_per_m2": -17.0, "asymmetry": 0.12, "Vzz_axis": "along a (towards a neighbouring O)", "isotope": "209Bi", "quadrupole_coupling_size_MHz": 174, "highest_NQR_line_MHz": 28.9}, "O1": {"Vzz_1e21_V_per_m2": 7.17, "asymmetry": 0.26, "isotope": "17O", "quadrupole_coupling_size_MHz": 4.44, "highest_NQR_line_MHz": 1.31}, "O2": {"Vzz_1e21_V_per_m2": 9.64, "asymmetry": 0.1, "isotope": "17O", "quadrupole_coupling_size_MHz": 5.96, "highest_NQR_line_MHz": 1.79}, "O3": {"Vzz_1e21_V_per_m2": 10.1, "asymmetry": 0.25, "isotope": "17O", "quadrupole_coupling_size_MHz": 6.23, "highest_NQR_line_MHz": 1.85}, "O4": {"Vzz_1e21_V_per_m2": 7.69, "asymmetry": 0.04, "isotope": "17O", "quadrupole_coupling_size_MHz": 4.76, "highest_NQR_line_MHz": 1.43}, "O5": {"Vzz_1e21_V_per_m2": 7.29, "asymmetry": 0.08, "isotope": "17O", "quadrupole_coupling_size_MHz": 4.51, "highest_NQR_line_MHz": 1.35}, "O6": {"Vzz_1e21_V_per_m2": 5.88, "asymmetry": 0.73, "isotope": "17O", "quadrupole_coupling_size_MHz": 3.64, "highest_NQR_line_MHz": 1.01}, "O7": {"Vzz_1e21_V_per_m2": 9.64, "asymmetry": 0.06, "isotope": "17O", "quadrupole_coupling_size_MHz": 5.97, "highest_NQR_line_MHz": 1.79}}}, "structure": {"cell": {"a": 9.127, "b": 8.747, "c": 8.791}, "sites": [["Ba", "2a", 0, 0, 0], ["Ba", "8f", 0.2741, 0.2474, 0.2298], ["Bi", "2a", 0, 0, 0.5106], ["Bi", "2b", 0.5, 0, -0.0188], ["Bi", "2b", 0.5, 0, 0.4888], ["O", "2a", 0, 0, 0.2743], ["O", "2b", 0.5, 0, 0.2231], ["O", "2b", 0.5, 0, 0.7415], ["O", "4c", 0.25, 0, 0.5144], ["O", "4c", 0.2698, 0, -0.0279], ["O", "4d", 0, 0.2136, 0.6344], ["O", "4e", 0.5, 0.2415, -0.0107]], "relaxed_in": "r²SCAN", "starting_structure": "a calculated one from the Materials Project"}, "ground_state": {"method": "r²SCAN", "program": "dft", "energy_above_hull_meV_per_atom": 75, "magnetic_order": "antiferromagnetic"}, "notes_on_the_results": {"notes": ["By Löwdin's projections, Bi1's p orbital along the axis of Vzz holds 0.57 electrons, and the two across it 0.59 each on average; Bi2's p orbital along the axis of Vzz holds 0.59 electrons, and the two across it 0.57 each on average; Bi3's p orbital along the axis of Vzz holds 0.57 electrons, and the two across it 0.53 each on average. These counts move charge from anions to cations, so they compare only between sites with like neighbours, and to about 0.03 electron. In our tests an imbalance of under 0.2 electron followed the gradient poorly.", "At Ba1, Ba2, O1, O2, O3, O4, O5, O6 and O7, a coarser mesh of k-points may change the gradient by up to a quarter, or by 0.04 × 10²¹ V/m² where it is small.", "The remaining notes are on the crystal's structure and ground state.", "By the formula's charges, its Bi has a partly filled s shell, so in the real crystal those ions may split into two valences, and have no moments. In our tests the lowest forms of BaBiO₃, SrBiO₃ and BiO₂ had two Bi sites and no moments."]}, "run_times": {"this_property": ["r²SCAN single point with electric field gradients, 2 runs (38 atoms, spin-polarised, 800 eV cutoff): 3.2 min (75 k-points) and 5.0 min (147 k-points) on 16 vCPUs (AMD EPYC).", "r²SCAN single point (38 atoms, 128 k-points, spin-polarised): 2.2 min on 16 vCPUs (AMD EPYC).", "Together these used 2.8 vCPU-hours."]}}